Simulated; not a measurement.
{"formula": "Cs3Pr3NpS8", "space_group": "R-3m", "property": "magnetic ground state among collinear orders", "method": {"name": "r²SCAN+rVV10", "program": "Our DFT code, and our DFT code for spin–orbit coupling", "known_error": "On compounds of Ce, Yb and the actinides in our tests, it told rightly whether a magnet has a net moment or is an antiferromagnet in 29 of 41, and gave moments to 30 of 43 that have no magnetic order."}, "notes": ["The moments are spins alone, and a site's is that within a sphere whose radius is about 0.4 of its atom's shortest bond.", "The values with spin–orbit coupling rest on a further run, with no atom moved and the spins started along c. All the others leave it out. A small change in an actinide's spin doesn't show that the coupling matters little.", "Pr is calculated as trivalent, with its 4f electrons held in the core, so their moment and levels are left out. Its PAW file is pslibrary's, regenerated with an added f projector that was set by agreement with VASP.", "A partly filled 5f shell has several states in r²SCAN, and a calculation can end in one that is up to 0.1 eV per atom above the lowest, with another gap and another ranking of the magnetic orders.", "The moments on neptunium are the spins alone, without the orbital moment, which opposes the spin and is usually as large or larger. The real moments on neptunium, and their order, may be quite different, or they may vanish.", "r²SCAN puts the filled 5f levels of neptunium too high and the empty ones too low, so the real gap may be much wider than r²SCAN's.", "With spin–orbit coupling a gap in r²SCAN+rVV10 is usually too narrow, so it needn't be nearer the real one than the gap without."], "caution": "Some of these results are doubtful; see the notes after them.", "values": {"magnetic_order_without_4f_moments": "antiferromagnetic", "kind_of_order_is_decided_in_this_method": false, "net_moment_without_4f_moments_μB_per_formula_unit": 0.0, "site_moments_without_4f_moments_μB": {"Np": [2.95, -2.95]}, "with_spin_orbit": {"sizes_of_spin_moments_without_4f_moments_μB": {"Np": 2.78}}, "without_it_on_the_same_k_points": {"sizes_of_spin_moments_without_4f_moments_μB": {"Np": 2.94}}, "list_of_orders_from_another_structure_or_filling": [{"order": "the ground state's order (spins opposed in 2/3 of the Np–Np pairs at 8.35 Å and 1/3 at 9.48 Å)", "energy_meV_per_magnetic_atom": -196}, {"order": "spins opposed in 2/3 of the Np–Np pairs at 8.35 Å and 2/3 at 9.48 Å", "energy_meV_per_magnetic_atom": -196}, {"order": "parallel spins", "energy_meV_per_magnetic_atom": 0}, {"order": "spins opposed in none of the Np–Np pairs at 8.35 Å and all at 9.48 Å", "energy_meV_per_magnetic_atom": 0.0}]}, "structure": {"cell": {"a": 8.36, "c": 24.471}, "sites": [["Cs", "9d", 0.5, 0, 0.5], ["Pr", "9e", 0.5, 0, 0], ["Np", "3a", 0, 0, 0], ["S", "6c", 0, 0, 0.2705], ["S", "18h", 0.1582, 0.8418, 0.0603]], "relaxed_in": "r²SCAN+rVV10", "starting_structure": "a calculated one from the Alexandria database"}, "ground_state": {"method": "r²SCAN+rVV10", "program": "Our DFT code, and our DFT code for spin–orbit coupling", "energy_above_hull_meV_per_atom": 10}, "notes_on_the_results": {"notes": ["By their coarse meshes of k-points, the list's energies can be several meV off.", "The magnetic order is undecided, since the states that were compared may fill their orbitals differently. The values are for the one that ends lowest. Spins are opposed in 2/3 of the Np–Np pairs at 8.36 Å and in 1/3 at 9.48 Å. The spins form alternating (101) layers, 6.9 Å apart. With its spins parallel, the net moment is 3.00 μB per formula unit, which counts the spin outside the spheres too.", "This is the lowest state found from six collinear starts. The list's distances and energies, per Np, are from rougher runs with fewer k-points, on the structure to which parallel spins first relaxed. With the full k-points, this state lies 29 meV per Np below parallel spins. In the list, the states at 0 and 0.0 are metals.", "The starting structure's symmetry leaves electrons in a partly filled degenerate level, which this order's lower symmetry splits. Parallel spins weren't found with it split alike, so the difference between the two isn't a coupling of spins alone.", "Spin–orbit coupling, which the search of orders leaves out, splits an f shell's levels by itself, so the real crystal may gain nothing by distorting.", "The list is from before parallel spins gained 380 meV per Np, so its differences hold much of that gain, and aren't couplings of the spins.", "The earlier builds can't add it with PAW files that hold 4f electrons in the core. The runs started from the ground state's moments, but not from its filling of the f orbitals, and may have ended in another. The two runs' gaps are 1.38 eV with the coupling and 1.54 eV without it, and the gap that is given adds that change to the ground state's own. The run with the coupling was started afresh, and also from the state without it. The starts ended within 0.1 meV per atom of each other, and the first is given."]}}